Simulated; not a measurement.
{"formula": "Mg0.714Zn0.286V2O6", "space_group": "C2/m", "property": "random alloy", "of": {"alloy": "Mg1-xZnxV2O6", "x": 0.286}, "method": {"name": "r²SCAN on a special quasirandom cell of 126 atoms, at 0 K and without the entropy of mixing; the gap is HSE06's without spin–orbit coupling, self-consistent on one k-point, plus what a dense mesh adds in the end members, and with degenerate band edges averaged", "program": "The DFT code, and icet 4.0 for the arrangement"}, "notes": ["A point with no name holds a band edge of an end member, and in the alloy may lie on a valley's slope.", "In our tests two codes' mixing energies differed by up to 1.3 meV per atom, which here would be 0.06 eV in the interaction parameter.", "The cell holds only 4 Zn atoms, so it is a rough stand-in for a random alloy, above all for the bowing.", "The distances are means over each shared site's 6 nearest atoms.", "The formation energy is relative to hcp Mg, hcp Zn, bcc V and O₂ molecules.", "The V₂O₅ on the hull lies 12 meV per atom below a measured form, which is in space group Pmmn (COD 2020756).", "Coordinates of k are in the reciprocal axes of the conventional cell."], "caution": "Some of these results are doubtful; see the notes after them.", "structure": {"cell": {"a": 9.303, "b": 3.45, "c": 6.74, "beta": 111.27}, "sites": [[{"Mg": 0.714, "Zn": 0.286}, "2a", 0, 0, 0], ["V", "4i", 0.1952, 0, 0.6598], ["O", "4i", 0.0403, 0, 0.7266], ["O", "4i", 0.3077, 0, 0.4352], ["O", "4i", 0.3479, 0, 0.8865]], "relaxed_in": "r²SCAN", "starting_structure": "one between the relaxed MgV2O6 and ZnV2O6, both begun in the structure of MgV2O6, which is a measured one from the Crystallography Open Database"}, "values": {"band_gap_eV": 4.04, "band_gap_with_spin_orbit_eV": 4.04, "gap_type": null, "valence_top_at": "zone-boundary point k = (0.5, 0.5, −0.5)", "conduction_bottom_at": "near k = (0.53, 0.38, −0.52)", "least_direct_gap_eV": 4.07, "gaps_to_the_conduction_edge_at_other_points_eV": {"zone-boundary point k = (0.5, 0.5, 0)": 4.08, "near k = (0.47, 0.36, 0.34)": 4.09, "zone-boundary point k = (0, 0, 0.5)": 4.18, "near k = (0.83, 0, −0.24)": 4.38}, "bowing_at_this_x_eV": 0.13, "end_members_gaps_in_this_structure_eV": {"MgV2O6": 4.16, "ZnV2O6": 3.82}, "mixing_energy_meV_per_atom": 0.3, "interaction_parameter_eV_per_shared_site": 0.015, "formation_energy_eV_per_atom": -2.567, "density_g_per_cm3": 3.85, "volume_Å3_per_atom": 11.2, "volume_above_vegards_law_percent": -0.1, "mean_nearest_neighbour_distances_Å": {"Mg–O": 2.13, "Zn–O": 2.13}}, "ground_state": {"method": "r²SCAN", "program": "dft", "energy_above_hull_meV_per_atom": 11}, "notes_on_the_results": {"notes": ["The direct and indirect gaps are too close to tell which is the smaller.", "Among measured and predicted phases the hull is of MgV2O6 (C2/c), Zn2V2O7 (C2/c) and V2O5 (P4/n), and lies 11 meV per atom below the end members in this structure, from which the mixing energy is taken.", "The structure is the supercell's average, in MgV2O6's symmetry, and the atoms lie up to 0.05 Å from its sites. A learned potential took the relaxation's first steps, and DFT finished it.", "The MgV₂O₆ on the hull lies 13 meV per atom below a measured form, which is in space group C2/m (COD 1522587)."], "on_the_method": {"known_error": "In our tests on 35 oxides of early transition metals to which it gave over 4 eV, HSE06's gap was always wider than the measured one, mostly an edge of absorption, by 1.0 eV on average."}}, "run_times": {"this_property": ["r²SCAN single point, 4 runs (9 atoms): from 8 s (80 k-points, spin-polarised) to 9 s (450 k-points) on 4 vCPUs (AMD EPYC), summing to 35 s.", "r²SCAN relaxation, 3 runs (9 atoms): from 6 s (72 k-points, 6 steps) to 10 s (108 k-points, 6 steps) on 4 vCPUs (AMD EPYC), summing to 24 s.", "r²SCAN single point with band energies, 4 runs (9 atoms, 108 k-points): from 6 s (bands at 90 k-points) to 12 s (bands at 180 k-points) on 4 vCPUs (AMD EPYC), summing to 31 s.", "The learned potential PET-OMat, first guess at the structure, which DFT may not use (9 atoms): 13 s on 4 vCPUs (AMD EPYC).", "r²SCAN single point, 5 runs (9 atoms): from 7 s (112 k-points) to 15 s (480 k-points) on 4 vCPUs (AMD EPYC), summing to 50 s.", "r²SCAN relaxation, 3 runs (9 atoms): from 7 s (108 k-points, 2 steps) to 22 s (80 k-points, 15 steps) on 4 vCPUs (AMD EPYC), summing to 39 s.", "r²SCAN relaxation (126 atoms, 2×2×2 k-mesh, 7 steps): 96 s on 16 vCPUs (AMD EPYC).", "r²SCAN single point with band energies, 5 runs (9 atoms): from 5 s (14 k-points, bands at 7 k-points) to 14 s (108 k-points, bands at 166 k-points) on 4 vCPUs (AMD EPYC), summing to 38 s.", "r²SCAN single point with band energies (126 atoms, 1 k-point, bands at 11 k-points): 47 s on 16 vCPUs (AMD EPYC).", "The learned potential PET-MAD, relaxations of the shaken end members, with the choice of their supercell (126 atoms): 90 s on 4 vCPUs (AMD EPYC).", "HSE06 single point with band energies, 4 runs (9 atoms, bands at 7 k-points): from 12 s to 14 s (both of those: 108 k-points) on 16 vCPUs (AMD EPYC), summing to 52 s.", "icet and the learned potential PET-MAD, search for a special quasirandom structure, and its relaxation to start DFT from (126 atoms): 63 s on 4 vCPUs (AMD EPYC).", "r²SCAN+SOC single point with band energies, 2 runs (9 atoms, 14 k-points, bands at 7 k-points): 8 s each on 4 vCPUs (AMD EPYC).", "HSE06 single point with unfolded bands (126 atoms, 1 k-point, bands at 7 k-points): 54 min on 16 vCPUs (AMD EPYC).", "Together these used 16 vCPU-hours.", "Its runs, timed or not, include those on its pure end members."]}}